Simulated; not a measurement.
{"formula": "BaF2", "space_group": "Pnma", "property": "point defect", "of": {"defect": "interstitial F"}, "method": {"name": "HSE06 supercell at one k-point, with the atoms held where r²SCAN left them after a search in PBEsol, and corrected for its size, with a higher spin's energy counted from its closed shell's by a second code", "program": "VASP 6.6.1, with our DFT code for the band gap and the permittivities, our DFT code for the energy of a higher spin against its closed shell, and pydefect 0.10.1 for the correction", "known_error": "This sort of defect wasn't checked systematically, but donors' levels deeper than 0.1 eV were 0.3 eV from measured ones on average, and anion vacancies' 0.5 eV. None of those checks against measurement had a state whose energy was counted from its closed shell's by a second code, as one is here."}, "notes": ["Charges from +3 to −1 were calculated, in a supercell of 48 atoms whose images lie 10.4 Å apart. There, at one mean-value k-point, away from Γ, VASP relaxed 19 defect structures with PBEsol, and then, with r²SCAN, the best at each charge that the defect held. A relaxation stops, often at its first step in the second functional, once it is predicted to gain under 4 meV more in the first or 8 meV in the second, and that gain is counted. One that runs out of steps may have up to 50 meV left. The size correction (after Kumagai and Oba) uses a static permittivity of 10.1 to 11.3 by axis.", "The remaining notes are on the crystal's structure and ground state.", "A real form can lie above another if it is made at high pressure or temperature. DFT can also misrank two forms, as r²SCAN puts rutile above anatase, and hcp Co above bcc.", "The gap of a halide in r²SCAN is typically 25 to 35% too narrow, by our tests."], "caution": "Some of these results are doubtful; see the notes after them.", "structure": {"cell": {"a": 6.692, "b": 4.042, "c": 7.929}, "sites": [["Ba", "4c", 0.2492, 0.25, 0.1161], ["F", "4c", 0.3578, 0.25, 0.4308], ["F", "4c", 0.4699, 0.25, 0.8305]], "relaxed_in": "r²SCAN", "starting_structure": "a calculated one from the Materials Project"}, "values": {"host_band_gap_eV": 9.12, "stable_charges": [1, 0, -1], "transition_levels": [{"charges": "+1/0", "above_valence_band_eV": 0.77, "below_conduction_band_eV": 8.35}, {"charges": "0/-1", "above_valence_band_eV": 2.09, "below_conduction_band_eV": 7.03}]}, "ground_state": {"method": "r²SCAN", "program": "our DFT code", "energy_above_hull_meV_per_atom": 20, "magnetic_order": "none"}, "notes_on_the_results": {"notes": ["VASP then ran HSE06 on three of the defect's structures and on the perfect cell, with the atoms held. Those are the states that were stable in r²SCAN or might become so, and the hybrid hasn't tested any other charge. The valence-band top is the perfect cell's highest level, moved by r²SCAN's step from its k-point to the true top, and the gap of 9.1 eV is HSE06's by our DFT code.", "As the Fermi level rises through the gap, the defect's charge goes from +1 to 0, then −1. (+1/0) lies 0.77 eV above the valence-band top and 8.35 eV below the conduction-band bottom. (0/−1) lies 2.09 eV above the valence-band top and 7.03 eV below the conduction-band bottom.", "Counting from the valence-band top, the study from r²SCAN's energies, in the same gap, has (+1/0) at 0.99 eV; (0/−1) at 2.25 eV. That study's figures are by VASP.", "At a charge of −1, it has 4 F at 2.37 to 2.60 Å and 4 Ba at 2.44 to 2.63 Å. At a charge of 0, with one unpaired electron and 91% of the atoms' spin on two F, it has 1 F at 1.94 Å, and one F atom has moved 1.1 Å away from it. At a charge of +1, with two unpaired electrons and 97% of the atoms' spin on four F, it has 2 F at 1.93 to 2.29 Å, and one F atom has moved 1.2 Å away from it.", "Where a closed shell's last filled and first empty orbitals lay close in energy and were at least partly localised, our DFT code relaxed it in r²SCAN both without spin and as a triplet. For the charge of +1, where they lay 0.74 eV apart, the triplet lies 0.17 eV higher than the closed shell. Our DFT code then ran HSE06 on both spins, each held at its own structure in r²SCAN. The higher spin's energy is VASP's for the closed shell plus our DFT code's difference, and its atoms' spins are our DFT code's, by Hirshfeld's partition. In HSE06 the triplet at +1 is 0.18 eV lower than the closed shell, and takes its place. No state with opposed spins and no net moment was sought.", "Each charge's spin was chosen at a k-point that splits degenerate levels, and in PBEsol unless another came close there or a triplet was run as above, so a higher one may be the true one. Only its likeliest places were calculated, so a lower one may have been missed. Only the nearest neighbours are listed, so longer bonds may be left out.", "In the study in r²SCAN, the last hole at a charge of +1 is bound hardly more deeply, if at all, than one that traps itself in the perfect crystal, which gains 1.56 eV with its self-interaction avoided. So it may belong or pass to the host, and that charge may not be stable. HSE06 often makes so wide a gap too narrow, by a few tenths of an eV or, in the widest, by over 2 eV, so levels may lie further from one edge or both than is given, and one just inside the true gap may be missed.", "The remaining notes are on the crystal's structure and ground state.", "The crystal lies 20 meV per atom above another structure of this formula, a measured one (COD 9009004) in space group Fm-3m."]}, "run_times": {"this_property": ["Our DFT code, r²SCAN single point (12 atoms, 54 k-points): 9 s on 4 vCPUs (AMD EPYC).", "Our DFT code, HSE06 single point (12 atoms, 45 k-points): 27 s on 16 vCPUs (AMD EPYC).", "Our DFT code, r²SCAN single point with band energies (12 atoms, 108 k-points, bands at 4 k-points): 12 s on 4 vCPUs (AMD EPYC).", "Our DFT code, r²SCAN DFPT Γ-point phonons, permittivity and Born charges with their ground state (12 atoms, 54 k-points, further k-points of its own for the field's response): 25 s on 16 vCPUs (AMD EPYC).", "pydefect, finite-size charge corrections, 23 runs: 2 to 4 s each on 4 vCPUs (AMD EPYC), summing to 65 s.", "Our DFT code, r²SCAN relaxation of a supercell's atoms, to compare its spins, 2 runs (49 atoms, 1 k-point): 54 s (2 steps) and 5.8 min (spin-polarised, 5 steps) on 4 vCPUs (Intel Xeon).", "Our DFT code, HSE06 single point of a supercell, to compare its spins, 2 runs (49 atoms, 1 k-point): 2.8 min and 6.2 min (spin-polarised) on 4 vCPUs (Intel Xeon).", "Its runs, timed or not, include those on the perfect crystal, and the semilocal search for the defect's structures."]}}